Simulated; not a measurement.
{"series": "Permittivity and gap: rutile TiO₂, as a (hkl) film clamped to the lattice of MoO₂", "what_changes": "the film's plane", "about": "These values are gathered from the members' own records, and the series may have further members that aren't given here. A pair of members is compared in the methods that have both. The methods disagree on it if two put it in opposite orders, each by more than any stated margin, and it's otherwise too close to tell if one is within that margin. Signs are counted likewise. A percentage is null where the mean size is within the margin. Agreement between methods doesn't show that they're right.", "quantities": [{"quantity": "1000 over the static permittivity normal to the film", "methods_and_checks": ["DFT in VASP at 0 K, in small ordered cells, from structures that the learned potential PET-MAD proposed. Each functional has its own relaxations. A ferroelectric cell's permittivity is that of one frozen domain. So a dopant or strain that makes it more polar can lower it here, and yet raise it at room temperature, by bringing the Curie point nearer. No such permittivity has a check against measurements. Of the checks against measurements that bear on such cells, r²SCAN+rVV10 passed 1 and missed 3, as the members' records say. Undoped rutile TiO₂ is much too soft here. Its permittivity in r²SCAN+rVV10 is about 270 along a and 440 along c, against a measured 90 and 167 at room temperature, and 115 and 251 at 4 K (Samara and Peercy). So it probably turns polar too readily with strain or dopants. In PBEsol even the stress-free crystal distorts, by its vibration at (½, ½, ¼), which the real one doesn't."], "members": [{"member": "(001)", "r²SCAN+rVV10": 11.2, "PBEsol": 10.9, "LDA": 10.6}, {"member": "(100)", "note": "Its own record lists a doubt.", "r²SCAN+rVV10": 13.1, "PBEsol": 14.4, "LDA": 10.9}, {"member": "(101)", "r²SCAN+rVV10": 8.1, "PBEsol": 7.4, "LDA": 6.6}, {"member": "(110)", "r²SCAN+rVV10": 14.5, "PBEsol": 12.1, "LDA": 15.9}, {"member": "(111)", "r²SCAN+rVV10": 9.3, "PBEsol": 8.0, "LDA": 9.8}], "agreement": {"margin": 0.4, "all methods": {"on_each_member's_sign": {"agree": 5, "disagree": 0}, "on_each_pair's_order": {"agree": 8, "disagree": 1, "too_close_to_tell": 1}}, "PBEsol against r²SCAN+rVV10": {"on_each_member's_sign": {"agree": 5, "disagree": 0}, "on_each_pair's_order": {"agree": 9, "disagree": 1}, "mean_difference": -0.68, "mean_absolute_difference_as_percent_of_the_mean_size": 10.7, "mean_absolute_difference_in_changes_between_members_as_percent_of_their_mean_size": 50.6}, "LDA against r²SCAN+rVV10": {"on_each_member's_sign": {"agree": 5, "disagree": 0}, "on_each_pair's_order": {"agree": 9, "disagree": 0, "too_close_to_tell": 1}, "mean_difference": -0.48, "mean_absolute_difference_as_percent_of_the_mean_size": 11.0, "mean_absolute_difference_in_changes_between_members_as_percent_of_their_mean_size": 55.4}}}, {"quantity": "1000 over the mean static permittivity", "methods_and_checks": ["DFT in VASP at 0 K, in small ordered cells, from structures that the learned potential PET-MAD proposed. Each functional has its own relaxations. A ferroelectric cell's permittivity is that of one frozen domain. So a dopant or strain that makes it more polar can lower it here, and yet raise it at room temperature, by bringing the Curie point nearer. No such permittivity has a check against measurements. Of the checks against measurements that bear on such cells, r²SCAN+rVV10 passed 1 and missed 3, as the members' records say. Undoped rutile TiO₂ is much too soft here. Its permittivity in r²SCAN+rVV10 is about 270 along a and 440 along c, against a measured 90 and 167 at room temperature, and 115 and 251 at 4 K (Samara and Peercy). So it probably turns polar too readily with strain or dopants. In PBEsol even the stress-free crystal distorts, by its vibration at (½, ½, ¼), which the real one doesn't."], "members": [{"member": "(001)", "r²SCAN+rVV10": 16.2, "PBEsol": 16.4, "LDA": 15.8}, {"member": "(100)", "note": "Its own record lists a doubt.", "r²SCAN+rVV10": 9.1, "PBEsol": 9.4, "LDA": 6.9}, {"member": "(101)", "r²SCAN+rVV10": 7.5, "PBEsol": 7.7, "LDA": 6.2}, {"member": "(110)", "r²SCAN+rVV10": 15.5, "PBEsol": 13.4, "LDA": 15.4}, {"member": "(111)", "r²SCAN+rVV10": 10.3, "PBEsol": 9.0, "LDA": 10.9}], "agreement": {"margin": 0.4, "all methods": {"on_each_member's_sign": {"agree": 5, "disagree": 0}, "on_each_pair's_order": {"agree": 8, "disagree": 0, "too_close_to_tell": 2}}, "PBEsol against r²SCAN+rVV10": {"on_each_member's_sign": {"agree": 5, "disagree": 0}, "on_each_pair's_order": {"agree": 9, "disagree": 0, "too_close_to_tell": 1}, "mean_difference": -0.54, "mean_absolute_difference_as_percent_of_the_mean_size": 7.0, "mean_absolute_difference_in_changes_between_members_as_percent_of_their_mean_size": 26.5}, "LDA against r²SCAN+rVV10": {"on_each_member's_sign": {"agree": 5, "disagree": 0}, "on_each_pair's_order": {"agree": 9, "disagree": 0, "too_close_to_tell": 1}, "mean_difference": -0.68, "mean_absolute_difference_as_percent_of_the_mean_size": 7.8, "mean_absolute_difference_in_changes_between_members_as_percent_of_their_mean_size": 28.6}}}, {"quantity": "the permittivity between fields of ±1 MV/cm normal to the film", "methods_and_checks": ["DFT in VASP at 0 K, in small ordered cells, from structures that the learned potential PET-MAD proposed. Each functional has its own relaxations. Of the checks against measurements that bear on such cells, r²SCAN+rVV10 passed none and missed 1, as the members' records say."], "members": [{"member": "(001)", "r²SCAN+rVV10": 88.6, "PBEsol": 92.0, "LDA": 95.3}, {"member": "(100)", "note": "Its own record lists a doubt.", "r²SCAN+rVV10": 79.4, "PBEsol": 71.1, "LDA": 100.0}, {"member": "(101)", "r²SCAN+rVV10": 126.0, "PBEsol": 138.0, "LDA": 161.0}, {"member": "(110)", "r²SCAN+rVV10": 67.7, "PBEsol": 80.7, "LDA": 62.2}, {"member": "(111)", "r²SCAN+rVV10": 106.0, "PBEsol": 122.0, "LDA": 101.0}], "agreement": {"margin": 3.8, "all methods": {"on_each_member's_sign": {"agree": 5, "disagree": 0}, "on_each_pair's_order": {"agree": 7, "disagree": 2, "too_close_to_tell": 1}}, "PBEsol against r²SCAN+rVV10": {"on_each_member's_sign": {"agree": 5, "disagree": 0}, "on_each_pair's_order": {"agree": 9, "disagree": 1}, "mean_difference": 7.22, "mean_absolute_difference_as_percent_of_the_mean_size": 11.3, "mean_absolute_difference_in_changes_between_members_as_percent_of_their_mean_size": 40.6}, "LDA against r²SCAN+rVV10": {"on_each_member's_sign": {"agree": 5, "disagree": 0}, "on_each_pair's_order": {"agree": 8, "disagree": 1, "too_close_to_tell": 1}, "mean_difference": 10.4, "mean_absolute_difference_as_percent_of_the_mean_size": 15.6, "mean_absolute_difference_in_changes_between_members_as_percent_of_their_mean_size": 74.4}}}, {"quantity": "the gap, in eV", "methods_and_checks": ["DFT in VASP at 0 K, in small ordered cells, from structures that the learned potential PET-MAD proposed. Each functional has its own relaxations, but for the hybrids and any G₀W₀, which are on the r²SCAN+rVV10 structures. Of the checks against measurements that bear on such cells, HSE06 passed 1 and missed none, as the members' records say."], "members": [{"member": "(001)", "r²SCAN+rVV10": 2.67, "PBEsol": 2.33, "LDA": 2.25, "HSE06": 3.84, "dielectric-dependent hybrid": 3.68}, {"member": "(100)", "note": "Its own record lists a doubt.", "r²SCAN+rVV10": 2.5, "PBEsol": 2.13, "LDA": 2.06, "HSE06": 3.65, "dielectric-dependent hybrid": 3.34}, {"member": "(101)", "r²SCAN+rVV10": 2.46, "PBEsol": 2.13, "LDA": 2.06, "HSE06": 3.64, "dielectric-dependent hybrid": 3.38}, {"member": "(110)", "r²SCAN+rVV10": 2.43, "PBEsol": 2.06, "LDA": 2.01, "HSE06": 3.6, "dielectric-dependent hybrid": 3.36}, {"member": "(111)", "r²SCAN+rVV10": 2.43, "PBEsol": 2.07, "LDA": 2.04, "HSE06": 3.62, "dielectric-dependent hybrid": 3.36}], "agreement": {"margin": 0.02, "all methods": {"on_each_member's_sign": {"agree": 5, "disagree": 0}, "on_each_pair's_order": {"agree": 4, "disagree": 1, "too_close_to_tell": 5}}, "PBEsol against r²SCAN+rVV10": {"on_each_member's_sign": {"agree": 5, "disagree": 0}, "on_each_pair's_order": {"agree": 8, "disagree": 0, "too_close_to_tell": 2}, "mean_difference": -0.354, "mean_absolute_difference_as_percent_of_the_mean_size": 14.2, "mean_absolute_difference_in_changes_between_members_as_percent_of_their_mean_size": 20.0}, "LDA against r²SCAN+rVV10": {"on_each_member's_sign": {"agree": 5, "disagree": 0}, "on_each_pair's_order": {"agree": 6, "disagree": 0, "too_close_to_tell": 4}, "mean_difference": -0.414, "mean_absolute_difference_as_percent_of_the_mean_size": 16.6, "mean_absolute_difference_in_changes_between_members_as_percent_of_their_mean_size": 21.8}, "HSE06 against r²SCAN+rVV10": {"on_each_member's_sign": {"agree": 5, "disagree": 0}, "on_each_pair's_order": {"agree": 7, "disagree": 0, "too_close_to_tell": 3}, "mean_difference": 1.17, "mean_absolute_difference_as_percent_of_the_mean_size": 46.9, "mean_absolute_difference_in_changes_between_members_as_percent_of_their_mean_size": 16.4}, "dielectric-dependent hybrid against r²SCAN+rVV10": {"on_each_member's_sign": {"agree": 5, "disagree": 0}, "on_each_pair's_order": {"agree": 4, "disagree": 1, "too_close_to_tell": 5}, "mean_difference": 0.926, "mean_absolute_difference_as_percent_of_the_mean_size": 37.1, "mean_absolute_difference_in_changes_between_members_as_percent_of_their_mean_size": 63.6}}}]}